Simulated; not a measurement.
{"formula": "Ca3Ag5F12", "space_group": "P-62m", "property": "band gap", "method": {"name": "HSE06, without phonons or spin–orbit coupling", "program": "dft", "known_error": "We have no test on such magnets, and in our tests on 44 magnetic insulators of 3d metals HSE06 missed the measured gap by 0.7 eV on average."}, "notes": ["The least direct gap is taken within one spin.", "HSE06's band edges were sought on its k-mesh, at points where the ground state's bands lie at or near their edges, and where its own levels pointed to a narrower gap. So a place that symmetry doesn't fix is usually taken from those bands, and is only rough.", "Coordinates of k are in the reciprocal axes of the conventional cell.", "The remaining notes are on the crystal's structure and ground state.", "Without a U, r²SCAN can turn an insulating oxide or halide with moments into a metal.", "r²SCAN can give a metal moments that are too large, or that the real one lacks, and can choose the wrong order."], "caution": "The crystal's structure or ground state is in some doubt; see the notes after the results.", "values": {"band_gap_eV": 0.53, "gap_type": "indirect", "valence_top_at": "near k = (0, 0, 0.27)", "conduction_bottom_at": "Γ", "least_direct_gap_eV": 0.57, "least_direct_gap_at": "Γ", "sizes_of_the_largest_moments_within_atomic_spheres_μB": {"Ag": 0.22}}, "structure": {"cell": {"a": 9.497, "c": 3.675}, "sites": [["Ag", "2c", "1/3", "2/3", 0], ["Ag", "3f", 0.2715, 0, 0], ["Ca", "3g", 0.6398, 0, 0.5], ["F", "3f", 0.5163, 0, 0], ["F", "3f", 0.8039, 0, 0], ["F", "6k", 0.1906, 0.4571, 0.5]], "relaxed_in": "r²SCAN", "starting_structure": "a calculated one from the Alexandria database"}, "ground_state": {"method": "r²SCAN", "program": "dft", "energy_above_hull_meV_per_atom": 91, "band_gap_eV": 0.0, "magnetic_order": "ferromagnetic", "kind_of_order_is_decided_in_this_method": false}, "notes_on_the_results": {"notes": ["Both edges belong to the minority spin.", "The structure was relaxed as a metal's, since r²SCAN leaves it no gap.", "The remaining notes are on the crystal's structure and ground state.", "The magnetic order is undecided, since the lowest states are too close to rank with confidence."]}, "run_times": {"this_property": ["HSE06 single point with band energies, 2 runs (20 atoms, 72 k-points, spin-polarised): 84 s (bands at 4 k-points) and 2.2 min (bands at 3 k-points) on 16 vCPUs (AMD EPYC).", "PBEsol+U single point (20 atoms, 16 k-points, spin-polarised): 12 s on 4 vCPUs (AMD EPYC).", "HSE06 single point (20 atoms, 72 k-points, spin-polarised): 78 s on 16 vCPUs (AMD EPYC).", "Together these used 80 vCPU-minutes."]}}